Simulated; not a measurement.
{"series": "On the fivefold site of the (01-12) face of a trifluoride of corner-sharing octahedra, a metal atom takes 3 CH₃ in exchange for the surface's halide", "what_changes": "the compound", "about": "These values are gathered from the members' own records, and the series may have further members that aren't given here. A pair of members is compared in the methods that have both. The methods disagree on it if two put it in opposite orders, each by more than any stated margin, and it's otherwise too close to tell if one is within that margin. Signs are counted likewise. A percentage is null where the mean size is within the margin. Agreement between methods doesn't show that they're right.", "quantities": [{"quantity": "the energy to take up the last ligand from its acid, in eV", "methods_and_checks": ["A model of a step in thermal atomic layer etching. Materials and reagents are varied systematically, so this pair needn't be a known or workable etch. Each value is the energy of its equation's right side less the left, so a large positive one is a very unfavourable step. What isn't in square brackets is a gas. Each gas is the one written molecule, though some would condense or form dimers, as those of Al and Ga do strongly. Plane-wave PAW DFT, with no zero-point terms. Learned potentials proposed the structures, r²SCAN+rVV10 converged them, and any other method is a single point on those. RPBE has no dispersion term, so can put a state that dispersion binds, as it does a large adsorbed molecule, far too high. This sort missed our check against the temperatures at which chlorosilanes and TiCl₄ begin to etch fluoride powders, which tests only an order. Over 17 cases, the energy of an atom's whole removal from one flat face in r²SCAN+rVV10 put 28 of 38 like pairs (74%) in the measured order, where the mark was 75% and chance gives 50%. Those cases rest on seven slabs, and no other ligand or sort of surface was tested. With two or more ligands on the atom, one search alone can miss a far lower form. "], "members": [{"member": "AlF₃", "note": "[Al with 2 CH₃] + CH₄ → [Al with 3 CH₃] + HF. With 2 CH₃, a form with a ligand on a neighbouring atom may lie lower. With 2 CH₃, a ligand is mainly bonded to a neighbouring Al atom. With 3 CH₃, the Al atom has moved 3.7 Å from its site, and is already partly removed. By a learned potential, the surface with 3 CH₃ on its Al atom and 3 F fewer is metastable by about 1.7 eV.", "r²SCAN+rVV10": 3.05, "HSE06-D3(BJ)": 2.8, "rev-vdW-DF2": 2.8, "RPBE": 2.57, "ωB97M-V": 3.02}, {"member": "CrF₃", "note": "[Cr with 2 CH₃] + CH₄ → [Cr with 3 CH₃] + HF. By a learned potential, the surface with 2 CH₃ on its Cr atom and 2 F fewer is metastable by about 1.1 eV. HSE06-D3(BJ), RPBE and rev-vdW-DF2 are less sure here. Its own record lists a doubt.", "r²SCAN+rVV10": 2.33, "HSE06-D3(BJ)": 2.28, "rev-vdW-DF2": 2.19, "RPBE": 2.56}, {"member": "FeF₃", "note": "[Fe with 2 CH₃] + CH₄ → [Fe with 3 CH₃] + HF. In the surface with 2 CH₃ on its Fe atom and 2 F fewer, the gap has all but closed in r²SCAN+rVV10, and the methods can differ much over that. With 3 CH₃, the Fe atom has moved 2.5 Å from its site, and is already partly removed. In the surface with 3 CH₃ on its Fe atom and 3 F fewer, the gap has all but closed in r²SCAN+rVV10, and the methods can differ much over that. By a learned potential, the surface with 3 CH₃ on its Fe atom and 3 F fewer is metastable by about 1.6 eV. HSE06-D3(BJ) is less sure here. Its own record lists a doubt.", "r²SCAN+rVV10": 1.79, "HSE06-D3(BJ)": 2.19, "rev-vdW-DF2": 0.83, "RPBE": 0.06}, {"member": "GaF₃", "note": "[Ga with 2 CH₃] + CH₄ → [Ga with 3 CH₃] + HF. With 2 CH₃, a ligand is mainly bonded to a neighbouring Ga atom. With 3 CH₃, a ligand is mainly bonded to a neighbouring Ga atom. By a learned potential, the surface with 3 CH₃ on its Ga atom and 3 F fewer is metastable by about 2.8 eV.", "r²SCAN+rVV10": 1.92, "HSE06-D3(BJ)": 1.68, "rev-vdW-DF2": 1.6, "RPBE": 1.54, "ωB97M-V": 1.84}], "agreement": {"margin": 0.03, "all methods but RPBE": {"on_each_member's_sign": {"agree": 4, "disagree": 0}, "on_each_pair's_order": {"agree": 5, "disagree": 1}}, "all methods": {"on_each_member's_sign": {"agree": 4, "disagree": 0}, "on_each_pair's_order": {"agree": 4, "disagree": 1, "too_close_to_tell": 1}}, "HSE06-D3(BJ) against r²SCAN+rVV10": {"on_each_member's_sign": {"agree": 4, "disagree": 0}, "on_each_pair's_order": {"agree": 5, "disagree": 1}, "mean_difference": -0.035, "mean_absolute_difference_as_percent_of_the_mean_size": 10.3, "mean_absolute_difference_in_changes_between_members_as_percent_of_their_mean_size": 51.1}, "rev-vdW-DF2 against r²SCAN+rVV10": {"on_each_member's_sign": {"agree": 4, "disagree": 0}, "on_each_pair's_order": {"agree": 6, "disagree": 0}, "mean_difference": -0.417, "mean_absolute_difference_as_percent_of_the_mean_size": 18.4, "mean_absolute_difference_in_changes_between_members_as_percent_of_their_mean_size": 60.4}, "ωB97M-V against r²SCAN+rVV10": {"on_each_member's_sign": {"agree": 2, "disagree": 0}, "on_each_pair's_order": {"agree": 1, "disagree": 0}, "mean_difference": -0.055, "mean_absolute_difference_as_percent_of_the_mean_size": 2.2, "mean_absolute_difference_in_changes_between_members_as_percent_of_their_mean_size": 4.4}, "RPBE against r²SCAN+rVV10": {"on_each_member's_sign": {"agree": 4, "disagree": 0}, "on_each_pair's_order": {"agree": 5, "disagree": 0, "too_close_to_tell": 1}, "mean_difference": -0.59, "mean_absolute_difference_as_percent_of_the_mean_size": 31.0, "mean_absolute_difference_in_changes_between_members_as_percent_of_their_mean_size": 142.7}}}, {"quantity": "the energy for the atom to leave with its ligands, in eV", "methods_and_checks": ["A model of a step in thermal atomic layer etching. Materials and reagents are varied systematically, so this pair needn't be a known or workable etch. Each value is the energy of its equation's right side less the left, so a large positive one is a very unfavourable step. What isn't in square brackets is a gas. Each gas is the one written molecule, though some would condense or form dimers, as those of Al and Ga do strongly. Plane-wave PAW DFT, with no zero-point terms. Learned potentials proposed the structures, r²SCAN+rVV10 converged them, and any other method is a single point on those. RPBE has no dispersion term, so can put a state that dispersion binds, as it does a large adsorbed molecule, far too high. This sort missed our check against the temperatures at which chlorosilanes and TiCl₄ begin to etch fluoride powders, which tests only an order. Over 17 cases, the energy of an atom's whole removal from one flat face in r²SCAN+rVV10 put 28 of 38 like pairs (74%) in the measured order, where the mark was 75% and chance gives 50%. Those cases rest on seven slabs, and no other ligand or sort of surface was tested. With two or more ligands on the atom, one search alone can miss a far lower form. "], "members": [{"member": "AlF₃", "note": "[Al with 3 CH₃] → [vacancy] + Al(CH₃)₃. With 3 CH₃, the Al atom has moved 3.7 Å from its site, and is already partly removed. By a learned potential, the surface with 3 CH₃ on its Al atom and 3 F fewer is metastable by about 1.7 eV. In r²SCAN+rVV10 the vacancy can heal by 0.7 eV.", "r²SCAN+rVV10": 2.45, "HSE06-D3(BJ)": 2.23, "rev-vdW-DF2": 1.94, "RPBE": 0.51, "ωB97M-V": 2.29}, {"member": "CrF₃", "note": "[Cr with 3 CH₃] → [vacancy] + Cr(CH₃)₃. By a learned potential, the surface with 3 CH₃ on its Cr atom and 3 F fewer is metastable by about 0.2 eV. In r²SCAN+rVV10 the vacancy can heal by 1.5 eV. HSE06-D3(BJ), RPBE and rev-vdW-DF2 are less sure here. Its own record lists a doubt. ", "r²SCAN+rVV10": 4.56, "HSE06-D3(BJ)": 3.37, "rev-vdW-DF2": 3.45, "RPBE": 0.71}, {"member": "FeF₃", "note": "[Fe with 3 CH₃] → [vacancy] + Fe(CH₃)₃. With 3 CH₃, the Fe atom has moved 2.5 Å from its site, and is already partly removed. In the surface with 3 CH₃ on its Fe atom and 3 F fewer, the gap has all but closed in r²SCAN+rVV10, and the methods can differ much over that. By a learned potential, the surface with 3 CH₃ on its Fe atom and 3 F fewer is metastable by about 1.6 eV. In r²SCAN+rVV10 the vacancy can heal by 0.5 eV. HSE06-D3(BJ) is less sure here. Its own record lists a doubt.", "r²SCAN+rVV10": 4.14, "HSE06-D3(BJ)": 2.86, "rev-vdW-DF2": 4.37, "RPBE": 3.17}, {"member": "GaF₃", "note": "[Ga with 3 CH₃] → [vacancy] + Ga(CH₃)₃. With 3 CH₃, a ligand is mainly bonded to a neighbouring Ga atom. By a learned potential, the surface with 3 CH₃ on its Ga atom and 3 F fewer is metastable by about 2.8 eV. In r²SCAN+rVV10 the vacancy can heal by 1.1 eV.", "r²SCAN+rVV10": 2.65, "HSE06-D3(BJ)": 2.16, "rev-vdW-DF2": 2.03, "ωB97M-V": 2.47}]}, {"quantity": "the energy of the whole removal from this site, in eV", "methods_and_checks": ["A model of a step in thermal atomic layer etching. Materials and reagents are varied systematically, so this pair needn't be a known or workable etch. Each value is the energy of its equation's right side less the left, so a large positive one is a very unfavourable step. What isn't in square brackets is a gas. Each gas is the one written molecule, though some would condense or form dimers, as those of Al and Ga do strongly. Plane-wave PAW DFT, with no zero-point terms. Learned potentials proposed the structures, r²SCAN+rVV10 converged them, and any other method is a single point on those. RPBE has no dispersion term, so can put a state that dispersion binds, as it does a large adsorbed molecule, far too high. This sort missed our check against the temperatures at which chlorosilanes and TiCl₄ begin to etch fluoride powders, which tests only an order. Over 17 cases, the energy of an atom's whole removal from one flat face in r²SCAN+rVV10 put 28 of 38 like pairs (74%) in the measured order, where the mark was 75% and chance gives 50%. Those cases rest on seven slabs, and no other ligand or sort of surface was tested. With two or more ligands on the atom, one search alone can miss a far lower form. "], "members": [{"member": "AlF₃", "note": "[surface] + 3 CH₄ → [vacancy] + Al(CH₃)₃ + 3 HF. In r²SCAN+rVV10 the vacancy can heal by 0.7 eV.", "r²SCAN+rVV10": 11.67, "HSE06-D3(BJ)": 10.81, "rev-vdW-DF2": 10.49, "RPBE": 8.84, "ωB97M-V": 11.25}, {"member": "CrF₃", "note": "[surface] + 3 CH₄ → [vacancy] + Cr(CH₃)₃ + 3 HF. In r²SCAN+rVV10 the vacancy can heal by 1.5 eV. HSE06-D3(BJ), RPBE and rev-vdW-DF2 are less sure here. Its own record lists a doubt. ", "r²SCAN+rVV10": 11.25, "HSE06-D3(BJ)": 10.67, "rev-vdW-DF2": 9.74, "RPBE": 8.05}, {"member": "FeF₃", "note": "[surface] + 3 CH₄ → [vacancy] + Fe(CH₃)₃ + 3 HF. The Fe ion's spin changes, on which methods differ much. In r²SCAN+rVV10 the vacancy can heal by 0.5 eV. HSE06-D3(BJ) is less sure here. Its own record lists a doubt.", "r²SCAN+rVV10": 9.48, "HSE06-D3(BJ)": 8.79, "rev-vdW-DF2": 7.99, "RPBE": 6.74, "ωB97M-V": 9.36}, {"member": "GaF₃", "note": "[surface] + 3 CH₄ → [vacancy] + Ga(CH₃)₃ + 3 HF. In r²SCAN+rVV10 the vacancy can heal by 1.1 eV.", "r²SCAN+rVV10": 7.79, "HSE06-D3(BJ)": 6.92, "rev-vdW-DF2": 6.57, "RPBE": 5.15, "ωB97M-V": 7.36}], "agreement": {"margin": 0.03, "all methods but RPBE": {"on_each_member's_sign": {"agree": 4, "disagree": 0}, "on_each_pair's_order": {"agree": 6, "disagree": 0}}, "all methods": {"on_each_member's_sign": {"agree": 4, "disagree": 0}, "on_each_pair's_order": {"agree": 6, "disagree": 0}}, "HSE06-D3(BJ) against r²SCAN+rVV10": {"on_each_member's_sign": {"agree": 4, "disagree": 0}, "on_each_pair's_order": {"agree": 6, "disagree": 0}, "mean_difference": -0.75, "mean_absolute_difference_as_percent_of_the_mean_size": 7.5, "mean_absolute_difference_in_changes_between_members_as_percent_of_their_mean_size": 7.8}, "rev-vdW-DF2 against r²SCAN+rVV10": {"on_each_member's_sign": {"agree": 4, "disagree": 0}, "on_each_pair's_order": {"agree": 6, "disagree": 0}, "mean_difference": -1.35, "mean_absolute_difference_as_percent_of_the_mean_size": 13.4, "mean_absolute_difference_in_changes_between_members_as_percent_of_their_mean_size": 9.4}, "ωB97M-V against r²SCAN+rVV10": {"on_each_member's_sign": {"agree": 3, "disagree": 0}, "on_each_pair's_order": {"agree": 3, "disagree": 0}, "mean_difference": -0.323, "mean_absolute_difference_as_percent_of_the_mean_size": 3.4, "mean_absolute_difference_in_changes_between_members_as_percent_of_their_mean_size": 8.0}, "RPBE against r²SCAN+rVV10": {"on_each_member's_sign": {"agree": 4, "disagree": 0}, "on_each_pair's_order": {"agree": 6, "disagree": 0}, "mean_difference": -2.85, "mean_absolute_difference_as_percent_of_the_mean_size": 28.4, "mean_absolute_difference_in_changes_between_members_as_percent_of_their_mean_size": 13.2}}}, {"quantity": "the energy of the whole removal from the bulk crystal, in eV", "methods_and_checks": ["A model of a step in thermal atomic layer etching. Materials and reagents are varied systematically, so this pair needn't be a known or workable etch. Each value is the energy of its equation's right side less the left, so a large positive one is a very unfavourable step. What isn't in square brackets is a gas. Each gas is the one written molecule, though some would condense or form dimers, as those of Al and Ga do strongly. Plane-wave PAW DFT, with no zero-point terms. Learned potentials proposed the structures, r²SCAN+rVV10 converged them, and any other method is a single point on those. RPBE has no dispersion term, so can put a state that dispersion binds, as it does a large adsorbed molecule, far too high. This sort missed our check against the temperatures at which chlorosilanes and TiCl₄ begin to etch fluoride powders, which tests only an order. Over 17 cases, the energy of an atom's whole removal from one flat face in r²SCAN+rVV10 put 28 of 38 like pairs (74%) in the measured order, where the mark was 75% and chance gives 50%. Those cases rest on seven slabs, and no other ligand or sort of surface was tested. With two or more ligands on the atom, one search alone can miss a far lower form. "], "members": [{"member": "AlF₃", "note": "[Al's share of the crystal] + 3 CH₄ → Al(CH₃)₃ + 3 HF.", "r²SCAN+rVV10": 9.4, "HSE06-D3(BJ)": 8.71, "rev-vdW-DF2": 8.56, "RPBE": 7.42, "ωB97M-V": 9.04}, {"member": "CrF₃", "note": "[Cr's share of the crystal] + 3 CH₄ → Cr(CH₃)₃ + 3 HF. Its own record lists a doubt.", "r²SCAN+rVV10": 8.76, "HSE06-D3(BJ)": 8.16, "rev-vdW-DF2": 7.64, "RPBE": 6.53, "ωB97M-V": 8.68}, {"member": "FeF₃", "note": "[Fe's share of the crystal] + 3 CH₄ → Fe(CH₃)₃ + 3 HF. The Fe ion's spin changes, on which methods differ much. Its own record lists a doubt.", "r²SCAN+rVV10": 7.54, "HSE06-D3(BJ)": 7.01, "rev-vdW-DF2": 6.34, "RPBE": 5.45, "ωB97M-V": 7.42}, {"member": "GaF₃", "note": "[Ga's share of the crystal] + 3 CH₄ → Ga(CH₃)₃ + 3 HF.", "r²SCAN+rVV10": 5.96, "HSE06-D3(BJ)": 5.22, "rev-vdW-DF2": 5.06, "RPBE": 4.01, "ωB97M-V": 5.56}], "agreement": {"margin": 0.03, "all methods but RPBE": {"on_each_member's_sign": {"agree": 4, "disagree": 0}, "on_each_pair's_order": {"agree": 6, "disagree": 0}}, "all methods": {"on_each_member's_sign": {"agree": 4, "disagree": 0}, "on_each_pair's_order": {"agree": 6, "disagree": 0}}, "HSE06-D3(BJ) against r²SCAN+rVV10": {"on_each_member's_sign": {"agree": 4, "disagree": 0}, "on_each_pair's_order": {"agree": 6, "disagree": 0}, "mean_difference": -0.64, "mean_absolute_difference_as_percent_of_the_mean_size": 8.1, "mean_absolute_difference_in_changes_between_members_as_percent_of_their_mean_size": 6.2}, "rev-vdW-DF2 against r²SCAN+rVV10": {"on_each_member's_sign": {"agree": 4, "disagree": 0}, "on_each_pair's_order": {"agree": 6, "disagree": 0}, "mean_difference": -1.02, "mean_absolute_difference_as_percent_of_the_mean_size": 12.8, "mean_absolute_difference_in_changes_between_members_as_percent_of_their_mean_size": 11.3}, "ωB97M-V against r²SCAN+rVV10": {"on_each_member's_sign": {"agree": 4, "disagree": 0}, "on_each_pair's_order": {"agree": 6, "disagree": 0}, "mean_difference": -0.24, "mean_absolute_difference_as_percent_of_the_mean_size": 3.0, "mean_absolute_difference_in_changes_between_members_as_percent_of_their_mean_size": 10.4}, "RPBE against r²SCAN+rVV10": {"on_each_member's_sign": {"agree": 4, "disagree": 0}, "on_each_pair's_order": {"agree": 6, "disagree": 0}, "mean_difference": -2.06, "mean_absolute_difference_as_percent_of_the_mean_size": 26.1, "mean_absolute_difference_in_changes_between_members_as_percent_of_their_mean_size": 8.2}}}, {"quantity": "the energy to take up the last ligand from another reagent, in eV", "methods_and_checks": ["A model of a step in thermal atomic layer etching. Materials and reagents are varied systematically, so this pair needn't be a known or workable etch. Each value is the energy of its equation's right side less the left, so a large positive one is a very unfavourable step. What isn't in square brackets is a gas. Each gas is the one written molecule, though some would condense or form dimers, as those of Al and Ga do strongly. Plane-wave PAW DFT, with no zero-point terms. Learned potentials proposed the structures, r²SCAN+rVV10 converged them, and any other method is a single point on those. RPBE has no dispersion term, so can put a state that dispersion binds, as it does a large adsorbed molecule, far too high. This sort missed our check against the temperatures at which chlorosilanes and TiCl₄ begin to etch fluoride powders, which tests only an order. Over 17 cases, the energy of an atom's whole removal from one flat face in r²SCAN+rVV10 put 28 of 38 like pairs (74%) in the measured order, where the mark was 75% and chance gives 50%. Those cases rest on seven slabs, and no other ligand or sort of surface was tested. With two or more ligands on the atom, one search alone can miss a far lower form. "], "members": [{"member": "AlF₃", "note": "[Al with 2 CH₃] + Al(CH₃)₃ → [Al with 3 CH₃] + AlF(CH₃)₂. With 2 CH₃, a form with a ligand on a neighbouring atom may lie lower. With 2 CH₃, a ligand is mainly bonded to a neighbouring Al atom. With 3 CH₃, the Al atom has moved 3.7 Å from its site, and is already partly removed. By a learned potential, the surface with 3 CH₃ on its Al atom and 3 F fewer is metastable by about 1.7 eV.", "r²SCAN+rVV10": 0.88, "HSE06-D3(BJ)": 0.76, "rev-vdW-DF2": 0.69, "RPBE": 0.51, "ωB97M-V": 0.9}, {"member": "CrF₃", "note": "No reliable value was found."}, {"member": "FeF₃", "note": "[Fe with 2 CH₃] + Al(CH₃)₃ → [Fe with 3 CH₃] + AlF(CH₃)₂. In the surface with 2 CH₃ on its Fe atom and 2 F fewer, the gap has all but closed in r²SCAN+rVV10, and the methods can differ much over that. With 3 CH₃, the Fe atom has moved 2.5 Å from its site, and is already partly removed. In the surface with 3 CH₃ on its Fe atom and 3 F fewer, the gap has all but closed in r²SCAN+rVV10, and the methods can differ much over that. By a learned potential, the surface with 3 CH₃ on its Fe atom and 3 F fewer is metastable by about 1.6 eV. HSE06-D3(BJ) is less sure here. Its own record lists a doubt.", "r²SCAN+rVV10": -0.38, "rev-vdW-DF2": -1.27, "RPBE": -2.0}, {"member": "GaF₃", "note": "[Ga with 2 CH₃] + Al(CH₃)₃ → [Ga with 3 CH₃] + AlF(CH₃)₂. With 2 CH₃, a ligand is mainly bonded to a neighbouring Ga atom. With 3 CH₃, a ligand is mainly bonded to a neighbouring Ga atom. By a learned potential, the surface with 3 CH₃ on its Ga atom and 3 F fewer is metastable by about 2.8 eV.", "r²SCAN+rVV10": -0.25, "HSE06-D3(BJ)": -0.36, "rev-vdW-DF2": -0.5, "ωB97M-V": -0.27}]}, {"quantity": "the energy of the whole removal from this site by that reagent, in eV", "methods_and_checks": ["A model of a step in thermal atomic layer etching. Materials and reagents are varied systematically, so this pair needn't be a known or workable etch. Each value is the energy of its equation's right side less the left, so a large positive one is a very unfavourable step. What isn't in square brackets is a gas. Each gas is the one written molecule, though some would condense or form dimers, as those of Al and Ga do strongly. Plane-wave PAW DFT, with no zero-point terms. Learned potentials proposed the structures, r²SCAN+rVV10 converged them, and any other method is a single point on those. RPBE has no dispersion term, so can put a state that dispersion binds, as it does a large adsorbed molecule, far too high. This sort missed our check against the temperatures at which chlorosilanes and TiCl₄ begin to etch fluoride powders, which tests only an order. Over 17 cases, the energy of an atom's whole removal from one flat face in r²SCAN+rVV10 put 28 of 38 like pairs (74%) in the measured order, where the mark was 75% and chance gives 50%. Those cases rest on seven slabs, and no other ligand or sort of surface was tested. With two or more ligands on the atom, one search alone can miss a far lower form. "], "members": [{"member": "AlF₃", "note": "[surface] + 2 Al(CH₃)₃ → [vacancy] + 3 AlF(CH₃)₂. In r²SCAN+rVV10 the vacancy can heal by 0.7 eV.", "r²SCAN+rVV10": 5.16, "HSE06-D3(BJ)": 4.69, "rev-vdW-DF2": 4.18, "RPBE": 2.66, "ωB97M-V": 4.9}, {"member": "CrF₃", "note": "[surface] + 3 Al(CH₃)₃ → [vacancy] + Cr(CH₃)₃ + 3 AlF(CH₃)₂. In r²SCAN+rVV10 the vacancy can heal by 1.5 eV. HSE06-D3(BJ), RPBE and rev-vdW-DF2 are less sure here. Its own record lists a doubt. ", "r²SCAN+rVV10": 4.74, "HSE06-D3(BJ)": 4.55, "rev-vdW-DF2": 3.43, "RPBE": 1.87}, {"member": "FeF₃", "note": "[surface] + 3 Al(CH₃)₃ → [vacancy] + Fe(CH₃)₃ + 3 AlF(CH₃)₂. The Fe ion's spin changes, on which methods differ much. In r²SCAN+rVV10 the vacancy can heal by 0.5 eV. HSE06-D3(BJ) is less sure here. Its own record lists a doubt.", "r²SCAN+rVV10": 2.97, "HSE06-D3(BJ)": 2.67, "rev-vdW-DF2": 1.68, "RPBE": 0.56, "ωB97M-V": 3.02}, {"member": "GaF₃", "note": "[surface] + 3 Al(CH₃)₃ → [vacancy] + Ga(CH₃)₃ + 3 AlF(CH₃)₂. In r²SCAN+rVV10 the vacancy can heal by 1.1 eV.", "r²SCAN+rVV10": 1.28, "HSE06-D3(BJ)": 0.81, "rev-vdW-DF2": 0.27, "RPBE": -1.03, "ωB97M-V": 1.01}], "agreement": {"margin": 0.03, "all methods but RPBE": {"on_each_member's_sign": {"agree": 4, "disagree": 0}, "on_each_pair's_order": {"agree": 6, "disagree": 0}}, "all methods": {"on_each_member's_sign": {"agree": 3, "disagree": 1}, "on_each_pair's_order": {"agree": 6, "disagree": 0}}, "HSE06-D3(BJ) against r²SCAN+rVV10": {"on_each_member's_sign": {"agree": 4, "disagree": 0}, "on_each_pair's_order": {"agree": 6, "disagree": 0}, "mean_difference": -0.358, "mean_absolute_difference_as_percent_of_the_mean_size": 10.1, "mean_absolute_difference_in_changes_between_members_as_percent_of_their_mean_size": 7.5}, "rev-vdW-DF2 against r²SCAN+rVV10": {"on_each_member's_sign": {"agree": 4, "disagree": 0}, "on_each_pair's_order": {"agree": 6, "disagree": 0}, "mean_difference": -1.15, "mean_absolute_difference_as_percent_of_the_mean_size": 32.4, "mean_absolute_difference_in_changes_between_members_as_percent_of_their_mean_size": 9.5}, "ωB97M-V against r²SCAN+rVV10": {"on_each_member's_sign": {"agree": 3, "disagree": 0}, "on_each_pair's_order": {"agree": 3, "disagree": 0}, "mean_difference": -0.16, "mean_absolute_difference_as_percent_of_the_mean_size": 6.2, "mean_absolute_difference_in_changes_between_members_as_percent_of_their_mean_size": 8.2}, "RPBE against r²SCAN+rVV10": {"on_each_member's_sign": {"agree": 3, "disagree": 1}, "on_each_pair's_order": {"agree": 6, "disagree": 0}, "mean_difference": -2.52, "mean_absolute_difference_as_percent_of_the_mean_size": 71.3, "mean_absolute_difference_in_changes_between_members_as_percent_of_their_mean_size": 13.2}}}]}